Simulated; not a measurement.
{"formula": "Sr2In2O5", "space_group": "C2/m", "property": "self-trapping of a carrier as a small polaron", "of": {"carrier": "electron"}, "method": {"name": "r²SCAN supercell at one k-point, searched from several distortions in PBEsol, with the carrier's self-interaction avoided by taking its energy from an orbital of the distorted, neutral cell and its forces from a run with a twentieth of it", "program": "VASP 6.6.1, with our DFT code for the permittivities", "known_error": "In 34 cases in oxides and halides, of which only three were free holes, it agreed with measurement on whether a carrier traps itself."}, "notes": ["A starting distortion around a single atom was calculated for In, and for no other element.", "Only a few of the crystal's bonds and sites were distorted, so a trap elsewhere isn't ruled out.", "The remaining notes are on the crystal's structure and ground state.", "The gap of an oxide of Zn, Cd, In or tetravalent Sn in r²SCAN is often half the real one."], "caution": "The crystal's structure or ground state is in some doubt; see the notes after the results.", "values": {"trapping_energy_eV": 0.0}, "structure": {"cell": {"a": 11.621, "b": 4.124, "c": 6.694, "beta": 123.84}, "sites": [["Sr", "4i", 0.3756, 0, 0.7252], ["In", "4i", 0.1117, 0, 0.8079], ["O", "2a", 0, 0, 0], ["O", "4i", 0.122, 0, 0.4998], ["O", "4i", 0.3497, 0, 0.0836]], "relaxed_in": "r²SCAN", "starting_structure": "a calculated one from the Alexandria database"}, "ground_state": {"method": "r²SCAN", "program": "our DFT code", "energy_above_hull_meV_per_atom": 87, "magnetic_order": "none"}, "notes_on_the_results": {"notes": ["The supercell has 72 atoms, and its images lie 10.6 Å apart. In that cell, at one mean-value k-point, away from Γ, VASP relaxed two starting distortions with PBEsol, in which none bound the electron, and then the likeliest of them with r²SCAN. In r²SCAN, at that k-point, the undistorted cell's lowest empty orbital is 46% on In, 46% on O and 8% on Sr, counting only what lies within spheres about the atoms, which would miss much of it if it is s-like.", "No self-trapped electron was found. From the likeliest starting structure it spread too far to count as localised in both functionals, even when the forces that it exerts on the atoms were artificially increased. So the trapping energy is given as 0. A large polaron, wider than the cell, isn't ruled out.", "The remaining notes are on the crystal's structure and ground state.", "Another structure of this formula, a measured one (COD 2002271) in space group Ima2, lies 41 meV per atom below the crystal."]}, "run_times": {"this_property": ["Our DFT code, r²SCAN single point (9 atoms, 72 k-points): 4 s on 4 vCPUs (AMD EPYC).", "Our DFT code, r²SCAN DFPT Γ-point phonons, permittivity and Born charges with their ground state (9 atoms, 120 k-points, further k-points of its own for the field's response): 32 s on 16 vCPUs (AMD EPYC).", "pydefect, finite-size charge corrections: 2 s on 4 vCPUs (AMD EPYC)."]}}